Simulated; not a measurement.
{"formula": "Ir3Al4", "space_group": "R-3m", "property": "relaxed structure and formation energy", "method": {"name": "r²SCAN", "program": "our DFT code", "known_error": "On alloys and other crystals with few anions or none in our tests, it missed measured formation enthalpies by 0.05 eV per atom and volumes by 1.5% on average. Its competing phases and elements may have used any of our builds. Put on one zero, their energies agreed within 0.13 meV per atom in nine of ten, but about one magnetic run in fifty ended in another state."}, "notes": ["A learned potential took the relaxation's first steps, and DFT finished it. No distortion of lower symmetry was looked for, except any that an order of spins or orbitals brings, so the crystal may be unstable against one.", "The values with spin–orbit coupling rest on a further run, with no atom moved. All the others leave it out. In our tests on six compounds, our DFT code and VASP differed by 0.01 eV per atom on average in the coupling's effect on the formation energy.", "The hull is built from a list of measured and predicted phases of these elements, in the same method. Most of those were relaxed by a learned potential and then loosely by DFT, which in a few left the potential's cell as it was.", "In our tests the cohesive energies of 22 transition metals missed by 0.4 eV per atom on average, and a compound carries its elements' errors in proportion.", "The states at the Fermi level are averaged over about 0.1 eV.", "A label such as Ir1 counts that element's sites, in the structure's order.", "The formation energy is relative to fcc Ir and fcc Al.", "Our list of phases has no other structure of this formula, so none was compared."], "structure": {"cell": {"a": 4.212, "c": 20.234}, "sites": [["Ir", "3a", 0, 0, 0], ["Ir", "6c", 0, 0, 0.2528], ["Al", "6c", 0, 0, 0.1297], ["Al", "6c", 0, 0, 0.3835]], "relaxed_in": "r²SCAN", "before_relaxation": {"source": "a calculated one from the Alexandria database", "space_group": "R-3m", "cell": {"a": 4.247, "c": 20.336}, "sites": [["Ir", "3a", 0, 0, 0], ["Ir", "6c", 0, 0, 0.2528], ["Al", "6c", 0, 0, 0.1296], ["Al", "6c", 0, 0, 0.3841]]}}, "values": {"formation_energy_eV_per_atom": -0.921, "energy_above_hull_meV_per_atom": 49, "cohesive_energy_eV_per_atom": 6.03, "band_gap_eV": 0.0, "states_at_fermi_level_per_eV_per_atom": 0.44, "unenhanced_sommerfeld_coefficient_mJ_per_K2_per_mol_of_atoms": 1.03, "density_g_per_cm3": 10.97, "volume_Å3_per_atom": 14.8, "magnetic_order": "none", "formation_energy_with_spin_orbit_eV_per_atom": -0.901, "band_gap_with_spin_orbit_eV": 0.0, "states_at_fermi_level_with_spin_orbit_per_eV_per_atom": 0.45, "dimensions_of_bonding": 3, "is_polar": false, "nearest_neighbours_Å": {"Ir–Al": 2.49}, "neighbours": {"Ir1": "8 Al (2 at 2.62 and 6 at 2.64 Å) and 6 Ir at 2.93 Å", "Ir2": "8 Al at 2.49 to 2.65 Å and 3 Ir at 2.93 Å", "Al1": "5 Ir (1 at 2.49, 1 at 2.62 and 3 at 2.63 Å) and 6 Al (3 at 2.86 and 3 at 2.92 Å)", "Al2": "7 Ir (3 at 2.51, 3 at 2.64 and 1 at 2.65 Å) and 3 Al at 2.92 Å"}, "lowest_mixture_of_other_formulas": [{"formula": "IrAl", "space_group": "Pm-3m", "share_of_atoms": 0.571, "formation_energy_eV_per_atom": -1.037, "structure_is_from": "the Materials Project"}, {"formula": "IrAl2", "space_group": "Cmcm", "share_of_atoms": 0.429, "formation_energy_eV_per_atom": -0.881, "structure_is_by_analogy": true}], "energy_above_that_mixture_meV_per_atom": 49}, "notes_on_the_results": {"notes": ["The relaxed crystal is itself among the listed phases, one from Alexandria.", "No lower state came from starting with parallel spins."]}, "run_times": {"relaxation_and_ground_state": ["The learned potential PET-MAD, first guess at the structure, which DFT may not use (7 atoms): 13 s on 4 vCPUs (AMD EPYC).", "Our DFT code, r²SCAN single point, 5 runs (7 atoms): from 6 s (338 k-points, light settings) to 18 s (338 k-points, spin-polarised, light settings) on 4 vCPUs (Intel Xeon), summing to 51 s.", "Our DFT code, r²SCAN relaxation (7 atoms, 392 k-points, 5 steps): 10 s on 4 vCPUs (Intel Xeon).", "Our DFT code, r²SCAN single point with band energies (7 atoms, 500 k-points, bands at 213 k-points): 9 s on 4 vCPUs (Intel Xeon).", "Our DFT code, r²SCAN single point with density of states (7 atoms, 196 k-points, 1,568-point k-mesh for the density of states): 20 s on 4 vCPUs (Intel Xeon).", "Our DFT code, r²SCAN+SOC single point with density of states (7 atoms, 196 k-points, 1,568-point k-mesh for the density of states): 10 s on 16 vCPUs (Intel Xeon).", "Together these used 9.5 vCPU-minutes."]}}